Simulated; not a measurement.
{"formula": "Au2Zn", "space_group": "I4/mmm", "property": "relaxed structure and formation energy", "method": {"name": "r²SCAN", "program": "dft", "known_error": "On alloys and other crystals with few anions or none in our tests, it missed measured formation enthalpies by 0.05 eV per atom and volumes by 1.5% on average. Its competing phases and elements may have used one too. Put on one zero, their energies agreed within 0.13 meV per atom in nine of ten, but about one magnetic run in fifty ended in another state."}, "notes": ["DFT took every step of the relaxation. No distortion of lower symmetry was looked for, except any that an order of spins or orbitals brings, so the crystal may be unstable against one.", "The values with spin–orbit coupling rest on a further run, with no atom moved. All the others leave it out.", "The hull is built from a list of measured and predicted phases of these elements, in the same method. Most of those were relaxed by a learned potential and then loosely by DFT, which in a few left the potential's cell as it was.", "In our tests the cohesive energies of 22 transition metals missed by 0.4 eV per atom on average, and a compound carries its elements' errors in proportion.", "The states at the Fermi level are averaged over about 0.1 eV.", "The formation energy is relative to fcc Au and hcp Zn."], "caution": "Some of these results are doubtful; see the notes after them.", "values": {"formation_energy_eV_per_atom": -0.17, "energy_above_hull_meV_per_atom": 7, "cohesive_energy_eV_per_atom": 2.94, "band_gap_eV": 0.0, "states_at_fermi_level_per_eV_per_atom": 0.25, "unenhanced_sommerfeld_coefficient_mJ_per_K2_per_mol_of_atoms": 0.58, "density_g_per_cm3": 15.64, "volume_Å3_per_atom": 16.25, "magnetic_order": "none", "formation_energy_with_spin_orbit_eV_per_atom": -0.172, "band_gap_with_spin_orbit_eV": 0.0, "states_at_fermi_level_with_spin_orbit_per_eV_per_atom": 0.25, "dimensions_of_bonding": 3, "is_polar": false, "nearest_neighbours_Å": {"Au–Zn": 2.7}, "neighbours": {"Au": "4 Zn at 2.70 Å and 8 Au (4 at 2.96 and 4 at 3.01 Å)", "Zn": "8 Au at 2.70 Å and 4 Zn at 3.01 Å [distorted cuboctahedron]"}, "lowest_mixture_of_other_formulas": [{"formula": "Au5Zn3", "space_group": "Ibam", "share_of_atoms": 0.667, "formation_energy_eV_per_atom": -0.192, "structure_is_from": "the Materials Project"}, {"formula": "Au3Zn", "space_group": "Cmce", "share_of_atoms": 0.333, "formation_energy_eV_per_atom": -0.149, "structure_is_from": "the Materials Project"}], "energy_above_that_mixture_meV_per_atom": 7}, "structure": {"cell": {"a": 3.013, "c": 10.744}, "sites": [["Au", "4e", 0, 0, 0.3458], ["Zn", "2a", 0, 0, 0]], "relaxed_in": "r²SCAN", "before_relaxation": {"source": "a calculated one, made by putting other elements into a structure from the Materials Project or the Crystallography Open Database and relaxing it with the learned potential PET-OMat", "space_group": "I4/mmm", "cell": {"a": 3.078, "c": 10.615}, "sites": [["Au", "4e", 0, 0, 0.3456], ["Zn", "2a", 0, 0, 0]]}}, "notes_on_the_results": {"notes": ["Started from a learned potential's guess instead, DFT relaxes the crystal into another form, which isn't clearly lower.", "Another structure of this formula, one built by analogy with a form of MgAu₂, in space group Immm, lies 2 meV per atom below the crystal, which counts as a tie, and has nearly the same volume.", "The relaxed crystal is itself among the listed phases, one built by analogy with a form of Au₂Be.", "No lower state came from starting with parallel spins."]}, "run_times": {"relaxation_and_ground_state": ["The learned potential PET-MAD, first guess at the structure, which DFT may not use (3 atoms): 18 s on 4 vCPUs (AMD EPYC).", "r²SCAN single point, 8 runs (3 atoms): from 3 s (800 k-points, light settings) to 8 s (800 k-points, spin-polarised, light settings) on 4 vCPUs, summing to 45 s.", "r²SCAN relaxation, 5 runs (3 atoms): from 5 s (288 k-points, 5 steps) to 28 s (4,608 k-points, 11 steps) on 4 vCPUs (Intel Xeon), summing to 84 s.", "r²SCAN single point with band energies (3 atoms, 972 k-points, bands at 351 k-points): 10 s on 4 vCPUs (AMD EPYC).", "r²SCAN single point with density of states (3 atoms, 3,087 k-points): 7 s on 4 vCPUs (Intel Xeon 6975P-C).", "r²SCAN+SOC single point with density of states (3 atoms, 3,087 k-points): 21 s on 4 vCPUs (AMD EPYC).", "Together these used 12 vCPU-minutes."]}}